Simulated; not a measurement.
{"series": "CHC(O)CHCO* → CC(O)CHCO* + H*, on the clean faces of conductors", "what_changes": "the face", "about": "These values are gathered from the members' own records, and the series may have further members that aren't given here. A pair of members is compared in the methods that have both. The methods disagree on it if two put it in opposite orders, each by more than any stated margin, and it's otherwise too close to tell if one is within that margin. Signs are counted likewise. A percentage is null where the mean size is within the margin. Agreement between methods doesn't show that they're right.", "quantities": [{"quantity": "the reaction's energy, in eV", "methods_and_checks": ["Plane-wave PAW DFT. rev-vdW-DF2 made the structures and vibrations, from starts that learned potentials proposed, and r²SCAN+rVV10, optB88-vdW and RPBE are single points on those structures. optB88-vdW is close kin to rev-vdW-DF2, so their agreement shows little, and RPBE has no dispersion, so it binds large fragments too weakly. A star marks what is adsorbed. Each fragment is alone in its cell on a clean face, where a film that grows is crowded and rough. Energies are electronic, with no zero-point energy unless they say so. Against 9 binding energies of H, O and small molecules on Ru, Rh and Ir, derived from measurements, the mean absolute error was 0.33 eV (29% of the mean size) in rev-vdW-DF2, 0.49 (43%) in r²SCAN+rVV10, 0.33 (29%) in optB88-vdW and 0.29 (25%) in RPBE. In rev-vdW-DF2, all of them were too strong. RPBE's error is mostly that of NH₃ and two alkanes, which it binds too weakly or not at all. In rev-vdW-DF2, 7 differences between them of over 0.2 eV (0.61 on average) were 25% off, and 100% had the right sign. So rev-vdW-DF2 missed our pass mark (0.2 eV and 25%, with differences under 50% off and 85% right in sign). Trends between faces are barely tested. No measured case had a halogen, a precursor or a large ligand, or was on Mo or a compound."], "members": [{"member": "Rh(100)", "rev-vdW-DF2": 0.04, "r²SCAN+rVV10": 0.02, "optB88-vdW": 0.1, "RPBE": -0.12}, {"member": "Ru(10-11)", "rev-vdW-DF2": -0.4, "r²SCAN+rVV10": -0.52, "optB88-vdW": -0.28, "RPBE": -0.3}], "agreement": {"margin": 0.05, "all methods but RPBE": {"on_each_member's_sign": {"agree": 1, "disagree": 0, "too_close_to_tell": 1}, "on_each_pair's_order": {"agree": 1, "disagree": 0}}, "all methods": {"on_each_member's_sign": {"agree": 1, "disagree": 1}, "on_each_pair's_order": {"agree": 1, "disagree": 0}}, "r²SCAN+rVV10 against rev-vdW-DF2": {"on_each_member's_sign": {"agree": 1, "disagree": 0, "too_close_to_tell": 1}, "on_each_pair's_order": {"agree": 1, "disagree": 0}, "mean_difference": -0.07, "mean_absolute_difference_as_percent_of_the_mean_size": 31.8, "mean_absolute_difference_in_changes_between_members_as_percent_of_their_mean_size": 22.7}, "optB88-vdW against rev-vdW-DF2": {"on_each_member's_sign": {"agree": 1, "disagree": 0, "too_close_to_tell": 1}, "on_each_pair's_order": {"agree": 1, "disagree": 0}, "mean_difference": 0.09, "mean_absolute_difference_as_percent_of_the_mean_size": 40.9, "mean_absolute_difference_in_changes_between_members_as_percent_of_their_mean_size": 13.6}, "RPBE against rev-vdW-DF2": {"on_each_member's_sign": {"agree": 1, "disagree": 0, "too_close_to_tell": 1}, "on_each_pair's_order": {"agree": 1, "disagree": 0}, "mean_difference": -0.03, "mean_absolute_difference_as_percent_of_the_mean_size": 59.1, "mean_absolute_difference_in_changes_between_members_as_percent_of_their_mean_size": 59.1}}}, {"quantity": "the barrier, as the rise from the reactants to the highest of them, the top and the products, in eV", "methods_and_checks": ["Plane-wave PAW DFT. rev-vdW-DF2 made the structures and vibrations, from starts that learned potentials proposed, and r²SCAN+rVV10, optB88-vdW and RPBE are single points on those structures. optB88-vdW is close kin to rev-vdW-DF2, so their agreement shows little, and RPBE has no dispersion, so it binds large fragments too weakly. A star marks what is adsorbed. Each fragment is alone in its cell on a clean face, where a film that grows is crowded and rough. Energies are electronic, with no zero-point energy unless they say so. Against 15 barriers of small molecules on Ru, Rh, Ir and NiAl, derived from measurements (three are those of functionals that match molecular beams, one of them RPBE), the mean absolute error was 0.41 eV (46% of the mean size) in rev-vdW-DF2, 0.50 (55%) in r²SCAN+rVV10, 0.35 (39%) in optB88-vdW and 0.16 (18%) in RPBE. On average rev-vdW-DF2 put the 7 from the gas 0.56 eV (77%) too low, the 5 splittings on the surface 0.29 eV (31%) too low and the 3 recombinations 0.28 eV (22%) too high. In rev-vdW-DF2, 29 differences between them of over 0.2 eV (0.87 on average) were 58% off, and 86% had the right sign. So rev-vdW-DF2 missed our pass mark (0.2 eV and 25%, with differences under 50% off and 85% right in sign). RPBE met it. Trends between faces are barely tested. No measured case had a halogen, a precursor or a large ligand, or was on Mo or a silicide."], "members": [{"member": "Rh(100)", "rev-vdW-DF2": 0.68, "r²SCAN+rVV10": 0.72, "optB88-vdW": 0.74, "RPBE": 0.53}, {"member": "Ru(10-11)", "rev-vdW-DF2": 0.5, "r²SCAN+rVV10": 0.47, "optB88-vdW": 0.59, "RPBE": 0.58}], "agreement": {"margin": 0.05, "all methods but RPBE": {"on_each_member's_sign": {"agree": 2, "disagree": 0}, "on_each_pair's_order": {"agree": 1, "disagree": 0}}, "all methods": {"on_each_member's_sign": {"agree": 2, "disagree": 0}, "on_each_pair's_order": {"agree": 0, "disagree": 0, "too_close_to_tell": 1}}, "r²SCAN+rVV10 against rev-vdW-DF2": {"on_each_member's_sign": {"agree": 2, "disagree": 0}, "on_each_pair's_order": {"agree": 1, "disagree": 0}, "mean_difference": 0.005, "mean_absolute_difference_as_percent_of_the_mean_size": 5.9, "mean_absolute_difference_in_changes_between_members_as_percent_of_their_mean_size": 38.9}, "optB88-vdW against rev-vdW-DF2": {"on_each_member's_sign": {"agree": 2, "disagree": 0}, "on_each_pair's_order": {"agree": 1, "disagree": 0}, "mean_difference": 0.075, "mean_absolute_difference_as_percent_of_the_mean_size": 12.7, "mean_absolute_difference_in_changes_between_members_as_percent_of_their_mean_size": 16.7}, "RPBE against rev-vdW-DF2": {"on_each_member's_sign": {"agree": 2, "disagree": 0}, "on_each_pair's_order": {"agree": 0, "disagree": 0, "too_close_to_tell": 1}, "mean_difference": -0.035, "mean_absolute_difference_as_percent_of_the_mean_size": 19.5, "mean_absolute_difference_in_changes_between_members_as_percent_of_their_mean_size": 127.8}}}]}